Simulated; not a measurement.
{"material": "Ti₂AlC on GaN(000-1)", "family": "contacts to nitride semiconductors", "design": {"semiconductor": "GaN", "face": "(000-1)", "contact": "Ti2AlC"}, "name": "Ti₂AlC on GaN(000-1)", "semiconductor": "GaN", "semiconductor_face": "(000-1)", "contact": "Ti2AlC", "contact_structure": "MAX phase", "contact_space_group": "P6_3/mmc", "spin": "none, so any magnetic order is left out", "terminating_element": null, "segregated_element": null, "method": "Periodic cells of alternating semiconductor and contact, each with two interfaces and its own orientation of the contact, which takes the strain. The learned potential PET-MAD chose each cell's endings and arrangement. Our DFT code then relaxed all but the semiconductor's middle in r²SCAN (PAW, 480 eV). A barrier joins r²SCAN's Fermi level to the bulk's HSE06 band edges through the electrostatic potential in that middle, with spin–orbit coupling in the valence edge. It is the named face's, and the interface energy is the mean of that face's and the opposite one's. The interface energy is against the bulk semiconductor and the strained contact, whose strain energy is the learned potential's, at the chemical potentials given, which are in the middle of any range that is left free, and against the pure element for any added atoms. That with no reservoir has each cell at the potentials that favour it least, of those that the two crystals allow. A relaxation has settled once its forces are under 0.12 eV/Å and the next step promises under 0.03 eV, or once they are under 0.35 eV/Å and two steps have gained under 0.03 eV.", "check_against_measurements": {"summary": "This method failed its comparison with measurements on such contacts. Against published electron barriers of 13 contacts on GaN and AlN, it was 1.16 eV off (root mean square), though studies of n-type and p-type layers differ by more than that among themselves. Within one study, the difference between two contacts was 1.00 eV off, which is worse than the 0.42 eV of predicting none. AlGaN₂, BN, most compounds and interface energies are unchecked. That comparison came before the search was made to favour stoichiometric faces, and a rerun of most of its cases was still worse than predicting none. The calculated gaps of GaN and AlN are 3.15 and 5.61 eV, against a measured 3.43 (Liu et al., MRS Proceedings) and 6.02 (Physical Review B 82, 075208, 2010). So these values are this method's, and aren't known to be a real contact's.", "properties": {}}, "notes": ["on this polar face the barrier is rough, as the potential's slope in the semiconductor's middle is followed in a straight line to the face", "every interface is clean and at 0 K; the search lets the outer 3 to 4 Å of each crystal mix, which for a reactive metal can take up most or all of the contact, as that may be only 11 Å thick", "the search is short and can miss the lowest arrangement, and the barriers have no image lowering or band bending", "the k-mesh is shifted to leave out the zone's centre, so states at a band's very edge aren't sampled; a negative barrier means that the Fermi level lies in the band, and its size is rough", "VASP supplied the band edges' small steps from the k-mesh to the true extrema, and the spin–orbit shift", "in choosing the cells, any more or less N than a stoichiometric face has was priced at whichever end of the semiconductor's range of chemical potentials favours it least", "the search could add or remove outer atoms, so the element that meets the contact needn't be the one that usually ends this face"], "caution": "Some of these results are doubtful; see the notes after them.", "electron_barrier_eV": 0.45, "hole_barrier_eV": 2.7, "hse06_band_gap_eV": 3.15, "interface_energy_J_per_m2": -1.14, "interface_energy_with_no_reservoir_J_per_m2": 1.12, "values_are": "means over the cells", "cells_without_a_result": 0, "barrier_standard_error_eV": 0.27, "barrier_standard_error_is": "from the 0.27 eV by which such a contact's cells usually scatter", "chemical_potentials_against_the_elements_eV": {"Ga": -0.65, "N": -0.65, "Ti": -0.55, "Al": -1.1, "C": -1.1}, "cells": [{"contact_face": "(0001)", "contact_strains_percent": [4.4, 4.4], "area_angstrom2": 26.4, "formula": "C9Al6Ga23N26Ti20", "electron_barrier_eV": 0.45, "hole_barrier_eV": 2.7, "interface_energy_J_per_m2": -1.14, "rough_electron_barrier_at_the_opposite_face_eV": -0.78, "k_mesh": [6, 6, 1], "largest_force_eV_per_angstrom": 0.064, "relaxation_settled": true, "thickest_mixed_layer_angstrom": 0.8, "contact_atoms": 35, "contact_atoms_over_3.6_angstrom_from_the_semiconductors": 18, "structure_from_the_learned_potential": {"lattice_angstrom": [[4.783, 2.761, 0.0], [-4.783, 2.761, 0.0], [-0.019, -1.844, 39.275]], "species": ["Ti", "Ti", "Ti", "C", "C", "C", "Ti", "Ti", "Ti", "N", "N", "N", "Ti", "Ga", "Ga", "N", "N", "N", "Ga", "Ga", "Ga", "Ga", "N", "N", "N", "Ga", "Ga", "Ga", "N", "N", "N", "Ga", "Ga", "Ga", "N", "N", "N", "Ga", "Ga", "Ga", "N", "N", "N", "Ga", "Ga", "Ga", "N", "N", "N", "Ga", "Ga", "Ga", "N", "N", "N", "Ti", "Ga", "Ga", "N", "N", "Ti", "Ti", "Ti", "C", "C", "C", "Ti", "Ti", "Ti", "Al", "Al", "Al", "Ti", "Ti", "Ti", "C", "C", "C", "Ti", "Ti", "Ti", "Al", "Al", "Al"], "cartesian_positions_angstrom": [[0.005, 3.655, -13.622], [1.579, 0.928, -13.622], [3.214, 3.69, -13.622], [0.005, 1.837, -12.531], [-1.59, 4.599, -12.582], [1.598, 4.598, -12.582], [-1.716, 2.83, -11.342], [0.004, 5.373, -11.342], [1.723, 2.829, -11.341], [3.218, 3.692, -10.094], [0.003, 3.647, -10.093], [1.572, 0.929, -10.094], [0.004, 1.836, -9.543], [-3.033, 3.589, -8.097], [0.001, 3.858, -8.099], [0.0, 0.096, -7.489], [-1.507, 2.708, -7.492], [1.509, 2.71, -7.493], [3.036, 3.59, -8.098], [-1.574, 2.75, -5.483], [0.002, 0.022, -5.484], [1.575, 2.75, -5.485], [-3.176, 3.675, -4.903], [3.176, 3.672, -4.904], [0.0, 3.695, -4.903], [-3.188, 3.682, -2.917], [3.188, 3.682, -2.917], [0.0, 3.682, -2.917], [-1.594, 2.761, -2.277], [0.0, 0.0, -2.277], [1.594, 2.761, -2.277], [-1.594, 2.761, -0.32], [0.0, 0.0, -0.32], [1.594, 2.761, -0.32], [-3.188, 3.682, 0.32], [3.188, 3.682, 0.32], [0.0, 3.682, 0.32], [-3.188, 3.682, 2.277], [3.188, 3.682, 2.277], [0.0, 3.682, 2.277], [-1.594, 2.761, 2.917], [0.0, 0.0, 2.917], [1.594, 2.761, 2.917], [-1.592, 2.763, 4.85], [0.0, 0.003, 4.86], [1.595, 2.766, 4.851], [-3.183, 3.687, 5.513], [3.184, 3.686, 5.52], [-0.001, 3.68, 5.52], [-3.172, 3.694, 7.434], [-1.604, 0.931, 7.445], [0.0, 3.673, 7.445], [0.003, 0.005, 8.074], [1.595, 2.774, 8.126], [-1.585, 2.761, 8.13], [-4.753, 2.781, 10.035], [1.502, 2.585, 10.051], [-1.793, 2.774, 10.055], [-0.044, 3.75, 10.847], [3.227, 3.615, 10.847], [1.649, 4.505, 12.221], [-0.058, 1.943, 12.221], [3.242, 1.875, 12.233], [-0.004, 5.524, 13.375], [1.586, 2.747, 13.394], [-1.613, 2.767, 13.394], [1.575, 0.912, 14.443], [-0.008, 3.693, 14.487], [3.191, 3.674, 14.486], [-0.004, 1.836, 16.71], [1.584, 4.609, 16.71], [3.166, 1.833, 16.71], [1.58, 0.916, 18.94], [3.174, 3.677, 18.934], [-0.014, 3.677, 18.934], [1.58, 2.758, 20.057], [-1.608, 2.757, 20.057], [4.768, 2.757, 20.057], [-0.015, 1.836, 21.175], [1.579, 4.596, 21.175], [3.174, 1.836, 21.175], [1.582, 0.919, 23.407], [3.17, 3.68, 23.407], [-0.016, 3.674, 23.407]]}, "structure_relaxed_in_r2scan": {"lattice_angstrom": [[4.783, 2.761, 0.0], [-4.783, 2.761, 0.0], [-0.024, -1.846, 39.277]], "species": ["Ti", "Ti", "Ti", "C", "C", "C", "Ti", "Ti", "Ti", "N", "N", "N", "Ti", "Ga", "Ga", "N", "N", "N", "Ga", "Ga", "Ga", "Ga", "N", "N", "N", "Ga", "Ga", "Ga", "N", "N", "N", "Ga", "Ga", "Ga", "N", "N", "N", "Ga", "Ga", "Ga", "N", "N", "N", "Ga", "Ga", "Ga", "N", "N", "N", "Ga", "Ga", "Ga", "N", "N", "N", "Ti", "Ga", "Ga", "N", "N", "Ti", "Ti", "Ti", "C", "C", "C", "Ti", "Ti", "Ti", "Al", "Al", "Al", "Ti", "Ti", "Ti", "C", "C", "C", "Ti", "Ti", "Ti", "Al", "Al", "Al"], "cartesian_positions_angstrom": [[0.001, 3.661, -13.6], [1.578, 0.93, -13.601], [3.206, 3.691, -13.601], [0.001, 1.838, -12.511], [-1.593, 4.6, -12.544], [1.594, 4.6, -12.544], [-1.701, 2.821, -11.327], [0.0, 5.393, -11.326], [1.702, 2.821, -11.327], [3.208, 3.692, -10.079], [0.0, 3.66, -10.077], [1.576, 0.93, -10.079], [0.001, 1.84, -9.508], [-3.014, 3.581, -8.128], [0.0, 3.883, -8.127], [0.0, 0.11, -7.477], [-1.499, 2.706, -7.477], [1.499, 2.706, -7.477], [3.014, 3.581, -8.128], [-1.575, 2.75, -5.507], [0.0, 0.021, -5.507], [1.576, 2.75, -5.507], [-3.177, 3.675, -4.883], [3.178, 3.675, -4.883], [0.0, 3.694, -4.883], [-3.188, 3.682, -2.917], [3.188, 3.682, -2.917], [0.0, 3.682, -2.917], [-1.594, 2.761, -2.277], [0.0, 0.0, -2.277], [1.594, 2.761, -2.277], [-1.594, 2.761, -0.32], [0.0, 0.0, -0.32], [1.594, 2.761, -0.32], [-3.188, 3.682, 0.32], [3.188, 3.682, 0.32], [0.0, 3.682, 0.32], [-3.188, 3.682, 2.277], [3.188, 3.682, 2.277], [0.0, 3.682, 2.277], [-1.594, 2.761, 2.917], [0.0, 0.0, 2.917], [1.594, 2.761, 2.917], [-1.584, 2.765, 4.871], [0.008, 0.005, 4.879], [1.602, 2.769, 4.871], [-3.174, 3.69, 5.5], [3.195, 3.687, 5.507], [0.008, 3.685, 5.507], [-3.16, 3.699, 7.454], [-1.583, 0.933, 7.468], [0.017, 3.685, 7.468], [0.025, 0.015, 8.062], [1.61, 2.783, 8.109], [-1.568, 2.765, 8.108], [-4.676, 2.82, 10.067], [1.46, 2.56, 10.073], [-1.844, 2.746, 10.07], [-0.067, 3.767, 10.833], [3.234, 3.587, 10.833], [1.592, 4.488, 12.234], [-0.107, 1.902, 12.231], [3.235, 1.869, 12.241], [-0.026, 5.51, 13.386], [1.562, 2.734, 13.38], [-1.639, 2.756, 13.378], [1.556, 0.903, 14.442], [-0.029, 3.669, 14.499], [3.162, 3.663, 14.498], [-0.012, 1.821, 16.716], [1.571, 4.603, 16.716], [3.134, 1.811, 16.715], [1.569, 0.914, 18.962], [3.163, 3.676, 18.954], [-0.025, 3.676, 18.954], [1.57, 2.754, 20.072], [-1.618, 2.752, 20.072], [4.756, 2.752, 20.073], [-0.025, 1.831, 21.189], [1.569, 4.591, 21.19], [3.164, 1.83, 21.19], [1.571, 0.919, 23.431], [3.164, 3.681, 23.43], [-0.023, 3.679, 23.43]]}}], "notes_on_the_results": {"notes": ["in cell 1 the two interfaces together hold much more N than the semiconductor's formula gives, as the search could add and remove atoms; a real contact with less N to draw on could have another barrier", "a negative interface energy may mean that the two crystals gain by reacting, or may come from where a free chemical potential was put in its range. The barrier is that of the arrangements found, and another search could give a different one", "the search could add or remove atoms at the chemical potentials given, as if from a reservoir, and the interface energy includes what that gained; had the two crystals been their only source, with pure elements left over, the same cells would give 1.12 J/m², or less if those elements reacted in turn"]}, "run_times": ["structure search with the learned potential PET-MAD, 2 runs (84 to 240 atoms): 360 to 863 s each on 16 vCPUs (Intel Xeon).", "r²SCAN relaxation in our DFT code (84 atoms): 174 s on 16 vCPUs (AMD EPYC).", "r²SCAN single point in our DFT code (84 atoms): 328 s on 16 vCPUs (AMD EPYC)."]}